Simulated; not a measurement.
{"formula": "Pr2Zr2O7", "space_group": "Fd-3m", "property": "orbital make-up of the electronic states", "method": {"name": "r²SCAN, with Löwdin's projections of the states", "program": "our DFT code", "known_error": "In our tests on 61 crystals, our DFT code and VASP agreed within 0.05 eV on a centre and 1 point on a share nine times in ten, but another choice of orbitals often changes a share by 10 to 60% of itself, and typically moves a centre by 0.1 eV, or by 0.3 for an early metal's d and 0.7 for a metal's p."}, "notes": ["Our DFT code projects the states on free atoms' orbitals, made orthogonal by Löwdin's method, and our own script averages over energy, so counts and shares are approximate.", "A shell's centre is the mean energy of the middle 80% of its filled states, over all its element's atoms, and its marks are the means around their 10% and 90% points. Its count includes its share of the bonds, so a formally empty shell has one too.", "What a shell has below the lowest energy that is counted, as in the 2s bands of N, O and F, is left out, so its count can be short.", "Energies are from the valence-band top, and states are counted down to −12 eV. A shell may have gaps between its marks, so its centre is a mean and needn't be a level. Weight in a distant band can pull a mark far out, and the centre too.", "The shares of the highest filled and the lowest empty state are means over any states that are degenerate with them. Those within 0.3 eV can differ, since a flatter band nearby can outweigh that state.", "The rest of the states lies in shells that aren't named, such as most elements' outer s, or in no orbital, as between the atoms. Most metals' empty p shells aren't projected on, so their neighbours' counts and shares take in part of that weight.", "The d shell of Pr is wide enough to take in part of the neighbours' states, so its weight in the filled states can be too high.", "The remaining notes are on the crystal's structure and ground state.", "Pr is calculated as trivalent, with its 4f electrons held in the core, so their moment and levels are left out. Its PAW file is pslibrary's, regenerated with an added f projector that was set by agreement with VASP.", "Pr's filled 4f level can really lie above the anions' bands, and narrow the gap greatly.", "The gap in r²SCAN is usually too narrow, unless a real 4f level lies inside it."], "values": {"filled_shells": {"Pr 5d": {"electrons_per_atom": 1.2, "centre_eV": -2.34, "lower_mark_eV": -3.3, "upper_mark_eV": -0.9}, "Zr 4d": {"electrons_per_atom": 1.7, "centre_eV": -2.76, "lower_mark_eV": -3.6, "upper_mark_eV": -1.2}, "O 2p": {"electrons_per_atom": 4.9, "centre_eV": -1.71, "lower_mark_eV": -3.3, "upper_mark_eV": -0.4}}, "shares_within_0.3_eV_of_the_valence_band_top_percent": {"O 2p": 96, "Pr 5d": 1, "Zr 4d": 1, "the rest": 2}, "shares_within_0.3_eV_of_the_conduction_band_bottom_percent": {"Zr 4d": 57, "O 2p": 20, "Pr 5d": 2, "the rest": 21}, "shares_of_the_highest_filled_state_percent": {"O 2p": 98, "Pr 5d": 1, "the rest": 2}, "shares_of_the_lowest_empty_state_percent": {"Zr 4d": 54, "O 2p": 17, "Pr 5d": 1, "the rest": 28}}, "structure": {"origin_choice": 2, "cell": {"a": 10.764}, "sites": [["Pr", "16c", 0, 0, 0], ["Zr", "16d", 0.5, 0.5, 0.5], ["O", "8a", 0.125, 0.125, 0.125], ["O", "48f", 0.4171, 0.125, 0.125]], "relaxed_in": "r²SCAN", "starting_structure": "a calculated one from the Materials Project"}, "ground_state": {"method": "r²SCAN", "program": "our DFT code", "energy_above_hull_meV_per_atom": 0, "magnetic_order_without_4f_moments": "none"}, "run_times": {"this_property": ["Our DFT code, r²SCAN single point with density of states (22 atoms, 4×4×4 k-mesh, 9×9×9 k-mesh for the density of states): 15 s on 16 vCPUs (AMD EPYC)."]}}